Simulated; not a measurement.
{"formula": "CaMgGeO4", "space_group": "Pnma", "property": "refractive index and optical absorption", "method": {"name": "r²SCAN by independent particles, moved to HSE06's gap, without excitons, local fields, phonons or spin–orbit coupling", "program": "dft", "known_error": "In our tests on 54 crystals with direct gaps over 1.2 eV, it missed the refractive index measured below the gap by 3% on average, while Abbe numbers were about a quarter too high, and absorption near the edge was often only half the measured."}, "notes": ["The remaining notes are on the crystal's structure and ground state.", "The gap in r²SCAN is typically 20 to 30% too narrow, by our tests."], "values": {"refractive_index_at_long_wavelengths": 1.7, "electronic_permittivity": 2.9, "refractive_index_at_589_nm": 1.72, "refractive_index_at_589_nm_by_polarisation": {"along a": 1.71, "along b": 1.71, "along c": 1.75}, "birefringence_at_long_wavelengths": 0.041, "birefringence_at_589_nm": 0.043, "abbe_number": 52, "onset_of_direct_absorption_at_1_per_μm_eV": 5.63, "onset_above_band_gap_eV": 0.07, "onset_of_direct_absorption_at_10_per_μm_eV": 6.24, "direct_absorption_at_589_nm_per_μm": 0, "efficiency_of_an_ideal_solar_cell_0.5_μm_thick_by_direct_absorption_percent": 0.0}, "structure": {"cell": {"a": 11.241, "b": 6.378, "c": 4.994}, "sites": [["Ca", "4c", 0.2255, 0.25, 0.4881], ["Mg", "4a", 0, 0, 0], ["Ge", "4c", 0.4199, 0.25, 0.9213], ["O", "4c", 0.0576, 0.25, 0.756], ["O", "4c", 0.4209, 0.25, 0.2692], ["O", "8d", 0.1475, 0.5319, 0.2645]], "relaxed_in": "r²SCAN", "starting_structure": "a calculated one from the Materials Project"}, "ground_state": {"method": "r²SCAN", "program": "dft", "energy_above_hull_meV_per_atom": 0, "magnetic_order": "none"}, "notes_on_the_results": {"notes": ["Every transition is moved up by 1.11 eV, which makes the least direct gap 5.57 eV, as in HSE06. That is also its band gap, to within 0.02 eV.", "The transition across r²SCAN's least direct gap, at Γ, is allowed: its Kane energy 2|p|²/m is 1.7 eV, as a mean over polarisations (0.00 along a, 5.2 along b and 0.00 along c). Another strong transition lies only 0.08 eV higher, and isn't counted.", "Some polarisation reaches 1 per μm at 5.58 eV, and at 5.82 eV all of them do, a spread of 0.24 eV. By axis, it is first reached at 5.65 eV along a, 5.58 eV along b and 5.82 eV along c.", "Up to 13 eV, the mean ε₂, smoothed, has a peak of 3.8 at 12.1 eV.", "The onsets share the error of HSE06's gap. In our tests on crystals other than halides to which it gave 4 to 6 eV, HSE06 missed 14 measured band gaps by 0.4 eV on average, nearly always too narrow, and 28 edges of absorption by as much, either way."]}, "run_times": {"this_property": ["HSE06 single point with band energies (28 atoms, 18 k-points, bands at 1 k-point): 43 s on 16 vCPUs (AMD EPYC).", "r²SCAN single point with independent-particle optics, 2 runs (28 atoms, 48 k-points): 28 s (1 k-point for the optics, 67 empty bands) and 7.1 min (99 empty bands) on 4 vCPUs (AMD EPYC).", "Together these used 42 vCPU-minutes."]}}